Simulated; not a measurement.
{"formula": "Cu2CdSnS4", "space_group": "I-42m", "property": "vacancy", "of": {"defect": "S vacancy", "charge": 0}, "method": {"name": "r²SCAN supercell, relaxed in a fixed cell", "program": "dft", "known_error": "In 25 pure metals the vacancy's energy was 0.3 eV from the measured one on average and up to 1.1 eV off, and five vacancies other than O's in compounds with a gap were 0.2 to 1.1 eV too low; no alloy or metallic compound was checked, and of magnetic compounds only two oxides, whose O vacancies were 0.3 and 0.9 eV too high."}, "notes": ["It is in a supercell of 64 atoms that repeats every 11.2 Å.", "In the compound the chemical potential of S is at most its element's, and wherever it is lower, the vacancy costs less by as much.", "Only the neutral defect was calculated, though in a crystal with a gap a charged one may cost less.", "The values leave out spin–orbit coupling.", "The remaining notes are on the crystal's structure and ground state.", "The ground state's two gaps alone don't show whether spin–orbit coupling has inverted the bands.", "r²SCAN puts Cu's and Ag's filled d levels too high, so such a compound's gap is typically 0.6 to 1.1 eV too narrow, and can close."], "values": {"formation_energy_with_its_atom_put_in_its_element_eV": 1.78, "the_same_with_no_atom_moved_eV": 2.92, "element_as": "orthorhombic S₈ (space group Fddd)", "change_of_net_moment_muB": 0.0}, "structure": {"cell": {"a": 5.582, "c": 10.882}, "sites": [["Cu", "4d", 0, 0.5, 0.25], ["Cd", "2a", 0, 0, 0], ["Sn", "2b", 0, 0, 0.5], ["S", "8i", 0.2416, 0.2416, 0.3603]], "relaxed_in": "r²SCAN", "starting_structure": "a calculated one from the Materials Project"}, "ground_state": {"method": "r²SCAN", "program": "dft", "energy_above_hull_meV_per_atom": 6, "magnetic_order": "none"}, "notes_on_the_results": {"notes": ["Relaxing moves the nearest atoms: 2 Cu by 0.59 Å outwards on average; 1 Sn by 0.45 Å inwards; 1 Cd by 0.33 Å inwards. The distances that shorten by 0.4 Å or more, to under 3.6 Å, are 1 Cd–Sn from 3.95 to 3.09 Å, 2 Cd–Cu from 3.90 to 3.41 Å, 2 Cu–Sn from 3.90 to 3.49 Å and 2 Cu–Cu from 3.95 to 3.52 Å.", "The crystal's gap in r²SCAN is 0.29 eV, and the vacancy leaves no level deep in it, and no free electrons or holes. Its filled levels lie in the valence band or near it, so any electrons that it frees lie that low, which doesn't rule out a deep donor.", "A learned potential (PET-OMat) gave DFT its first guess, and found no other low minimum by pushing the atoms around this vacancy. From the undistorted crystal, DFT reached the same energy."]}, "run_times": {"this_property": ["The learned potential PET-OMat, relaxations of a supercell with a vacancy (63 atoms, 1 defect position): 43 s on 16 vCPUs (AMD EPYC).", "r²SCAN relaxation in a fixed cell, 3 runs (2×2×2 k-mesh): from 34 s (64 atoms, 5 steps) to 37 s (63 atoms, 7 steps) on 16 vCPUs (AMD EPYC), summing to 1.8 min.", "r²SCAN single point, 6 runs (63 atoms): from 21 s (2×2×2 k-mesh) to 57 s (32 k-points) on 16 vCPUs, summing to 4.2 min.", "r²SCAN single point (8 atoms, 4×4×4 k-mesh): 6 s on 4 vCPUs (AMD EPYC).", "Together these used 1.8 vCPU-hours.", "Its runs, timed or not, include those on the perfect crystal, but not any shared ones behind its element's energy."]}}